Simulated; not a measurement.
{"formula": "Ba4B2ON4", "space_group": "Cmce", "property": "electronic permittivity and Born charges", "method": {"name": "HSE06 perturbation theory, with the ions held, on the structure from r²SCAN", "program": "dft", "known_error": "In our tests of HSE06 on 19 crystals without moments, the electronic permittivity was typically 2% from the measured one, and at worst 35% too low."}, "notes": ["Those differ slightly, which adds to the error of any difference between the runs, and can by itself fail a check.", "The indices and the reflectance, at normal incidence, hold well below the gap and above the vibrations, and the polarisability is by Clausius and Mossotti's relation. A single permittivity is a mean over directions, and the single index and the reflectance follow from the mean electronic permittivity. The principal indices are listed lowest first, and the birefringence is their spread.", "Tensors have x along a and y in the plane of a and b, and a Born tensor is that of the atom at its site's listed position, with a row for each direction of the field. An element's sites are numbered in the structure's order.", "The structure's stability wasn't tested in HSE06.", "The remaining notes are on the crystal's structure and ground state.", "The gap in r²SCAN is typically 20 to 30% too narrow, by our tests."], "caution": "Some of these results are doubtful; see the notes after them.", "values": {"electronic_permittivity": 4.05, "refractive_index": 2.01, "principal_refractive_indices": [1.98, 2.025, 2.029], "birefringence": 0.049, "reflectance_below_the_gap": 0.113, "electronic_polarisability_Å3_per_formula_unit": 25.4, "electronic_permittivity_tensor": [[3.92, 0, 0], [0, 4.12, 0], [0, 0, 4.1]], "born_charges_e": [{"site": "Ba1", "mean": 2.67, "tensor": [[2.88, 0, 0], [0, 2.58, 0.23], [0, -0.19, 2.55]]}, {"site": "Ba2", "mean": 2.58, "tensor": [[2.36, 0, 0], [0, 2.69, -0.02], [0, -0.01, 2.7]]}, {"site": "B", "mean": 0.88, "tensor": [[-0.29, 0, 0], [0, 1.46, -1.78], [0, -1.81, 1.47]]}, {"site": "O", "mean": -2.74, "tensor": [[-2.48, 0, 0], [0, -2.87, -0.21], [0, 0.21, -2.87]]}, {"site": "N", "mean": -2.38, "tensor": [[-1.85, 0.05, 0.05], [0.2, -2.65, -0.71], [0.18, -0.75, -2.64]]}]}, "structure": {"cell": {"a": 15.813, "b": 7.295, "c": 7.323}, "sites": [["Ba", "8d", 0.1741, 0, 0], ["Ba", "8f", 0, 0.1936, 0.3065], ["B", "8d", 0.3623, 0, 0], ["O", "4a", 0, 0, 0], ["N", "16g", 0.1342, 0.13, 0.6289]], "relaxed_in": "r²SCAN", "starting_structure": "a measured one from the Crystallography Open Database"}, "ground_state": {"method": "r²SCAN", "program": "dft", "energy_above_hull_meV_per_atom": 0, "magnetic_order": "none"}, "notes_on_the_results": {"notes": ["The field's k-mesh was a little too coarse. So HSE06's response is corrected by two thirds of the change that r²SCAN shows from that mesh to a converged one, since HSE06's electronic permittivity changed by about that share in our tests. Uncorrected, the mean electronic permittivity is 3.97."]}, "run_times": {"this_property": ["HSE06 single point (22 atoms, 6 k-points): 12 s on 16 vCPUs (AMD EPYC).", "HSE06 DFPT permittivity and Born charges with their ground state (22 atoms, 6 k-points): 7.7 min on 16 vCPUs (AMD EPYC).", "r²SCAN DFPT permittivity and Born charges with their ground state (22 atoms, 6 k-points): 86 s on 4 vCPUs (AMD EPYC).", "r²SCAN DFPT permittivity and Born charges with their ground state (22 atoms, 36 k-points, 36-point k-mesh for the density and further k-points of its own for the field's response): 16 s on 16 vCPUs (AMD EPYC).", "Together these used 2.3 vCPU-hours."]}}